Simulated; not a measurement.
{"film": "amorphous In–Zn oxide (In:Zn = 2:1)", "defect": "one H in an oxygen vacancy", "method": "Plane-wave PAW DFT in VASP 6.6.1, with the potentials In_d, Ga_d_GW, Zn, O and H, at 450 eV, in a periodic amorphous cell of about 72 metal atoms, made self-consistent at the one k-point (¼, ¼, ¼). Each run begins with a rough one in PBEsol, which in a charged cell gives a BRMIX warning, as it starts from neutral atoms. Every run is a single point at a structure that r²SCAN relaxed in our DFT code, in a cell that a learned potential had quenched. A defect's structure is a minimum from a search about one site. It needn't be the lowest there, nor its charge the stable one. The cell has one defect for about 100 O, and a uniform background cancels any charge. Its O are matched to the perfect film's by the least movement, which also names any vacant site, and a distance from the defect is from the nearest of that site and its H. r²SCAN and LAK are meta-GGAs, and HSE06 is a screened hybrid. A hyperfine coupling, as ESR or ENDOR sees it, is between the cell's one unpaired electron and a nucleus, with the atoms at rest, scalar relativity and no spin–orbit coupling. It has an isotropic (Fermi contact) part and a dipolar one, and its principal values include both. The core's polarisation is included for O, and left out for the metals. The nuclear g-factors are 5.586 for ¹H, −0.758 for ¹⁷O, 1.231 for ¹¹⁵In, 1.344 for ⁶⁹Ga and 0.350 for ⁶⁷Zn, from PySCF's table. An atom's spin is that within its own sphere, so the atoms' spins add up to less than one, and H's small sphere holds only about 37% of a neutral H atom's. The spread is the share of the atoms over which the spin lies, by the participation ratio of their spins' sizes. The pattern's standard deviation is that in field of all the ESR lines together, resolved splittings included, from the couplings of all the cell's In, Ga and H, taken as those isotopes, over all directions, at a g of 2 and in a much greater field. It isn't one line's width, and where one nucleus gives most of it, ESR may see separate lines. In, Ga and Zn count as bonded to O within 2.65, 2.35 and 2.5 Å, and to H within 2.45, 2.2 and 2.25, and H to O within 1.3.", "film's_making": "The film is modelled by 8 cubic, periodic and stoichiometric cells of 168 atoms, with no surface and no hydrogen of their own. A learned potential cooled each from a melt, at 30 K/ps from 1,900 to 700 K, at no pressure. Most compositions were cooled more slowly, but those like this one then tend to crystallise. r²SCAN relaxed the cells to zero pressure, though a cube keeps a shear stress of about 1 GPa, and aged them: it put a vacancy (neutral, and +2) or a proton at each O, or a hydride beside each metal atom, relaxed, undid that and relaxed again, and kept any form that was over 0.04 eV lower with no O–O or metal–metal bond. A wider search can still find lower ones. A sputtered or ALD film isn't made so, and its structure may differ.", "known_errors": "Such a form is almost never the stable one, and many sites have none. Of about 2,100, 99% lay over the mean of the two neighbouring charges in HSE06, and a neutral H atom by 1.7 to 3.2 eV. In eight small radicals in r²SCAN, each element's largest principal values were on average within 3% of those of PySCF with all electrons. In another, whose spin lies in a p orbital of O, r²SCAN's isotropic part there was 50% too large, and HSE06's 4%. At a Zn with spin in its d shell, the core's term that is left out can exceed the isotropic coupling. In six defects' cells in r²SCAN, four k-points moved the largest isotropic coupling by at most 3%, though in three the gap closed, so a larger cell, which wasn't tried, might not hold the electron so. LAK's and HSE06's values are at r²SCAN's structure, and would differ at their own. No second code has repeated a film.", "lab_check": "Against the largest principal values at ten nuclei, of interstitial Zn in ZnSe, H in CaF₂, muonium in MgO and the radicals ZnH, GaO and InO, HSE06's median miss was 5%, with eight within 30%, which passes our bars of 15% and three quarters. r²SCAN's was 5%, and LAK's 6%. But the only Ga and In among them, in GaO and InO, were 46 and 68% too small in HSE06, 30 and 44% in r²SCAN, and 10 and 12% in LAK. We found no measured coupling of a vacancy, or in a film.", "series": "Hyperfine couplings: single H atoms in oxygen vacancies in amorphous In–Zn oxide (In:Zn = 2:1)", "cell": {"name": "cell 5, site 150", "atoms_with_no_defect": "In48 Zn24 O96", "side_Å": 12.98, "film's_density_g/cm³": 6.48}, "charge": "0", "hydrogen_is": "H on metal", "metals_about_the_vacant_site_in_the_perfect_film": "In3", "about_this_form": ["This form is a minimum in r²SCAN, but not in HSE06. Relaxing it in HSE06 in our DFT code led to another structure, with a move of 0.6 Å. All values here, HSE06's included, are at r²SCAN's structure.", "In r²SCAN this form's highest filled level lies over the conduction edge or within 0.3 eV of it, so in a larger cell the band may take its electrons."], "electrons": "one more than O²⁻, OH⁻, H⁻ and H₂ need", "spin's_spread": {"r²SCAN": 0.04, "LAK": 0.038, "HSE06": 0.034}, "atom_with_the_most_spin_in_its_sphere": {"r²SCAN": "In 6", "LAK": "In 6", "HSE06": "In 6"}, "nuclei,_which_are_any_H_and_the_atoms_with_the_most_spin_or_contact_density": [{"nucleus": "¹H of atom 167", "neighbours_(and_how_many_O_each_metal_has)": "In at 1.81 Å (4 O), In at 2.02 Å (3 O); nearest O at 2.45 and 2.69 Å", "spin_in_s,_p_and_d": {"r²SCAN": "0.048 0.000 0.000", "LAK": "0.044 0.000 0.000", "HSE06": "0.046 0.000 0.000"}, "isotropic_coupling_MHz": {"r²SCAN": 190, "LAK": 174, "HSE06": 178}, "principal_values_MHz": {"r²SCAN": [188, 189, 192], "LAK": [173, 174, 177], "HSE06": [177, 178, 181]}}, {"nucleus": "¹¹⁵In of atom 6", "neighbours": "O at 2.09, 2.13 and 2.15 Å; H at 2.02 Å; nearest metal Zn at 2.96 Å", "from_the_defect_Å": 1.73, "in_the_perfect_film": "O at 2.10, 2.14, 2.15, 2.16, 2.18 and 2.54 Å; nearest metal In at 3.09 Å", "moved_from_there_Å": 0.66, "spin_in_s,_p_and_d": {"r²SCAN": "0.106 0.102 0.004", "LAK": "0.115 0.113 0.000", "HSE06": "0.124 0.102 0.006"}, "isotropic_coupling_MHz": {"r²SCAN": 3365, "LAK": 3583, "HSE06": 3493}, "principal_values_MHz": {"r²SCAN": [3254, 3262, 3579], "LAK": [3464, 3472, 3813], "HSE06": [3375, 3385, 3719]}}, {"nucleus": "¹⁷O of atom 107", "neighbours_(and_how_many_O_each_metal_has)": "Zn at 1.97 Å (4 O), In at 2.09 Å (3 O), In at 2.31 Å (6 O), In at 2.40 Å (5 O)", "from_the_defect_Å": 3.37, "in_the_perfect_film": "Zn at 2.01 Å (4 O), In at 2.18 Å (6 O), In at 2.24 Å (6 O), In at 2.35 Å (5 O)", "moved_from_there_Å": 0.22, "spin_in_s,_p_and_d": {"r²SCAN": "0.003 0.065 0.000", "LAK": "0.003 0.066 0.000", "HSE06": "0.003 0.064 0.000"}, "isotropic_coupling_MHz": {"r²SCAN": -25.4, "HSE06": -24.4}, "principal_values_MHz": {"r²SCAN": [-12.7, -12.8, -50.7], "LAK": [-15.5, -15.6, -51.4], "HSE06": [-11.5, -11.7, -50.0]}}, {"nucleus": "¹⁷O of atom 86", "neighbours_(and_how_many_O_each_metal_has)": "In at 2.12 Å (5 O), In at 2.13 Å (3 O), Zn at 2.19 Å (5 O), In at 2.23 Å (6 O)", "from_the_defect_Å": 2.92, "in_the_perfect_film": "In at 2.08 Å (5 O), In at 2.10 Å (6 O), In at 2.16 Å (5 O), Zn at 2.19 Å (5 O)", "moved_from_there_Å": 0.35, "spin_in_s,_p_and_d": {"r²SCAN": "0.003 0.036 0.000", "LAK": "0.003 0.039 0.000", "HSE06": "0.003 0.034 0.000"}, "isotropic_coupling_MHz": {"r²SCAN": -23.6, "LAK": -24.6, "HSE06": -23.0}, "principal_values_MHz": {"r²SCAN": [-16.2, -16.4, -38.1], "LAK": [-17.0, -17.5, -39.3], "HSE06": [-15.9, -16.0, -37.1]}}, {"nucleus": "⁶⁷Zn of atom 50", "neighbours": "O at 1.87, 1.94 and 2.00 Å; nearest metal In at 2.96 Å", "from_the_defect_Å": 2.36, "in_the_perfect_film": "O at 1.91, 2.00, 2.03 and 2.06 Å; nearest metal Zn at 2.82 Å", "moved_from_there_Å": 0.38, "spin_in_s,_p_and_d": {"r²SCAN": "-0.003 0.009 0.018", "LAK": "-0.004 0.009 0.019", "HSE06": "-0.002 0.010 0.016"}, "isotropic_coupling_MHz": {"r²SCAN": -13.5, "LAK": -19.3, "HSE06": -10.0}, "principal_values_MHz": {"r²SCAN": [-6.8, -14.2, -19.5], "LAK": [-12.0, -20.3, -25.5], "HSE06": [-3.4, -11.1, -15.6]}}, {"nucleus": "¹¹⁵In of atom 46", "neighbours": "O at 2.08, 2.08, 2.16 and 2.29 Å; H at 1.81 Å; nearest metal In at 2.99 Å", "from_the_defect_Å": 1.81, "in_the_perfect_film": "O at 2.03, 2.05, 2.13, 2.14 and 2.41 Å; nearest metal In at 3.09 Å", "moved_from_there_Å": 0.27, "spin_in_s,_p_and_d": {"r²SCAN": "-0.005 0.002 0.011", "LAK": "-0.006 0.000 0.011", "HSE06": "-0.005 0.003 0.010"}, "isotropic_coupling_MHz": {"r²SCAN": -143, "LAK": -167, "HSE06": -133}, "principal_values_MHz": {"r²SCAN": [-124, -150, -156], "LAK": [-148, -174, -179], "HSE06": [-113, -141, -147]}}, {"nucleus": "¹¹⁵In of atom 38", "neighbours": "O at 2.02, 2.04, 2.29, 2.30 and 2.31 Å; nearest metal Zn at 3.11 Å", "from_the_defect_Å": 5.12, "in_the_perfect_film": "O at 2.02, 2.04, 2.25, 2.26 and 2.47 Å; nearest metal Zn at 3.11 Å", "moved_from_there_Å": 0.12, "spin_in_s,_p_and_d": {"r²SCAN": "0.001 0.000 0.000", "LAK": "0.001 0.000 0.000", "HSE06": "0.001 0.000 0.000"}, "isotropic_coupling_MHz": {"r²SCAN": 24.3, "LAK": 17.2, "HSE06": 20.7}, "principal_values_MHz": {"r²SCAN": [23.9, 24.0, 25.0], "LAK": [16.7, 16.9, 17.9], "HSE06": [20.3, 20.4, 21.4]}}], "ESR_pattern's_standard_deviation_mT": {"whole": {"r²SCAN": 346.0, "LAK": 368.5, "HSE06": 359.1}, "without_the_nucleus_that_adds_most": {"r²SCAN": 16.2, "LAK": 18.0, "HSE06": 15.0}}, "run_times": ["r²SCAN single point with spin, and hyperfine couplings, in VASP (168 atoms): 1,540 s on 16 vCPUs (Intel Xeon).", "LAK single point with spin, and hyperfine couplings, in VASP (168 atoms): 3,174 s on 16 vCPUs (AMD EPYC).", "HSE06 single point with spin, and hyperfine couplings, in VASP (168 atoms): 2,844 s on 32 vCPUs (Intel Xeon)."]}